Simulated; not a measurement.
{"material": "amorphous Si₇₄La₂₆ oxide", "family": "optical oxide films and glasses", "design": {"base": "Si", "second": "La", "second_percent": 26, "third": null, "third_percent": 0, "fourth": null, "fourth_percent": 0}, "nominal_atomic_percent": {"La": 9.06, "O": 65.16, "Si": 25.78}, "method": "One cell of this glass, which learned potentials quenched from the melt and DFT then relaxed. One cell's values scatter about the glass's. Springs kept the hot anions from pairing. So fast a quench leaves more disorder than a real glass has, and the composition may really crystallise or unmix. VASP then calculated the cells in r²SCAN+rVV10 at one k-point, without spin. A cell counts as relaxed if no force is over 0.15 eV/Å. A learned potential proposes how the ions follow a strain or a field, and directions in which it slides are pinned. That can leave one cell's modulus a fifth too high. The moduli are Voigt's averages, an upper bound. Neighbours are counted within 1.32 times the cation's usual distance to its three nearest anions, and their means are over the cations. The mean bond length averages each kind of bond's median. The formation energy is from the elements' crystals and molecules, whose runs had their own cutoff and k-meshes, with no correction. ε∞ and the Born charges are plain r²SCAN's. The spectrum is VASP's r²SCAN+U, with a U of 3 eV on La's 4f shell, in Dudarev's form. It is of independent electrons on a 2×2×2 mesh, with the empty bands raised by HSE06's shift from r²SCAN+U's levels. Tauc's line is fitted where α is 30,000 to 200,000 per cm, and no gap is given where it ends well below the cells' lowest transitions. The index is at 633 nm, from ε∞ in a finite field, with that spectrum's dispersion.", "check_against_measurements": {"summary": "Against measurements on dense films and bulk glasses of oxides and oxynitrides, this method's mean error, and its root-mean-square error in a change, were: density 1% low and 5% (45 cases); Young's modulus 18% low and 21% (29 cases); index 1% high and 3% (34 cases); dielectric constant κ 3% low and 37% (76 cases); Tauc gap 13% low and 23% (31 cases, and 1 with no value). Over amorphous materials of all sorts, they were 1% high and 2% for 50 bond lengths, and 1% high and 13% for 53 coordination numbers. No formation energy or thermal conductivity was compared. Those cases had no U on La, so the Tauc gap and the index with it haven't been compared with measurements.", "properties": {"density": {"bar": "met", "least_change_taken_as_resolved": "12%"}, "Young's modulus": {"bar": "missed, with an error in a change of 21% (23% among films), against a bar of 11% and 64% for predicting no change", "least_change_taken_as_resolved": "26%"}, "refractive index": {"bar": "missed, with an error in a change of 4.1% among films, against a bar of 3.5% and 19% for predicting no change", "least_change_taken_as_resolved": "7%"}, "dielectric constant κ": {"bar": "missed, with an error in a change of 37% (45% among films), against a bar of 15% and 90% for predicting no change", "least_change_taken_as_resolved": "57%"}, "Tauc gap": {"bar": "missed, with an error in a change of 23%, against a bar of 9% and 39% for predicting no change", "least_change_taken_as_resolved": "26%"}, "mean bond length": {"bar": "missed, with an error in a change of 2.7% among films, against a bar of 2% and 22% for predicting no change", "least_change_taken_as_resolved": "4%"}, "mean coordination number": {"bar": "missed, with an error in a change of 13% (15% among films), against a bar of 10% and 69% for predicting no change", "least_change_taken_as_resolved": "17%"}}}, "atoms_in_the_cell": {"La": 8, "O": 64, "Si": 26}, "density_g_per_cm3": 3.298, "youngs_modulus_gpa": 67.888, "mean_coordination": 4.706, "mean_bond_length_angstrom": 1.945, "formation_energy_ev_per_atom": -3.174, "static_dielectric_constant": 7.624, "refractive_index": 1.617, "tauc_gap_ev": 6.786, "bulk_modulus_gpa": 43.99, "shear_modulus_gpa": 27.313, "electronic_dielectric_constant": 2.575, "hse06_gap_between_levels_at_gamma_ev": 6.052, "failures": [], "structure_from_the_learned_potential": {"cubic_cell_side_angstrom": 11.297, "positions_angstrom": {"La": [[4.382, 2.264, 8.76], [8.6, 2.239, 3.583], [0.439, 11.29, 4.756], [1.942, 7.601, 4.444], [2.407, 9.238, 7.78], [8.626, 2.58, 10.293], [6.915, 7.495, 5.513], [1.056, 4.343, 3.152]], "O": [[9.26, 5.252, 11.077], [1.294, 1.865, 0.816], [0.154, 10.792, 1.009], [10.98, 9.136, 8.219], [1.7, 7.053, 7.586], [0.452, 5.594, 0.651], [10.039, 4.011, 3.962], [5.326, 3.423, 7.181], [7.095, 5.96, 1.081], [7.797, 11.18, 2.456], [4.923, 11.243, 5.686], [1.306, 2.359, 8.458], [11.265, 6.215, 4.171], [6.419, 7.447, 7.857], [0.206, 8.201, 1.003], [5.163, 4.162, 1.33], [9.877, 9.524, 2.707], [3.085, 0.048, 1.494], [8.569, 6.13, 4.915], [9.367, 0.251, 5.234], [9.13, 9.027, 6.29], [3.716, 8.837, 0.938], [9.252, 11.115, 7.873], [1.092, 0.061, 6.998], [5.116, 6.23, 2.864], [9.864, 2.707, 8.333], [6.138, 2.896, 10.407], [4.288, 9.861, 3.355], [5.895, 0.798, 8.1], [7.499, 0.136, 11.105], [2.891, 0.532, 4.265], [5.538, 10.558, 1.172], [10.935, 1.355, 2.847], [4.332, 8.209, 9.633], [0.454, 4.63, 7.649], [2.059, 6.68, 2.252], [6.219, 1.769, 1.538], [5.038, 9.648, 7.761], [3.922, 2.174, 0.173], [9.374, 9.876, 10.155], [0.396, 8.929, 5.77], [7.968, 9.102, 0.932], [5.606, 4.943, 5.044], [4.735, 6.489, 0.242], [11.214, 3.84, 10.124], [1.564, 2.637, 4.711], [4.395, 7.251, 5.088], [0.132, 0.131, 9.41], [2.969, 5.199, 4.246], [6.783, 9.216, 9.827], [10.449, 6.855, 7.047], [11.161, 6.388, 9.499], [1.127, 9.552, 3.147], [2.251, 7.248, 10.909], [9.964, 1.585, 0.383], [9.374, 5.944, 2.374], [2.908, 9.588, 5.572], [3.075, 2.508, 2.6], [2.809, 0.27, 8.891], [7.156, 10.428, 6.408], [7.455, 8.771, 3.615], [4.341, 2.643, 4.919], [6.975, 2.687, 5.057], [8.277, 3.599, 1.495]], "Si": [[4.113, 10.136, 1.772], [5.428, 2.81, 0.536], [1.331, 0.731, 8.437], [2.821, 1.615, 1.258], [3.797, 7.696, 11.09], [0.374, 6.225, 7.937], [7.903, 9.839, 10.792], [8.747, 10.645, 6.388], [3.82, 10.58, 4.734], [5.744, 8.519, 8.777], [9.743, 5.634, 3.976], [5.542, 5.731, 1.414], [0.039, 9.494, 1.964], [4.444, 5.836, 4.323], [8.495, 5.169, 1.273], [11.183, 1.076, 1.266], [5.766, 10.942, 7.037], [8.264, 9.525, 2.509], [1.279, 6.997, 0.917], [10.831, 5.318, 10.646], [0.001, 3.352, 8.54], [6.758, 0.276, 1.266], [10.56, 8.428, 6.76], [5.646, 3.391, 5.605], [10.264, 10.416, 8.932], [3.004, 2.171, 4.231]]}}, "structure_relaxed_by_dft": {"cubic_cell_side_angstrom": 11.3, "positions_angstrom": {"La": [[4.387, 2.279, 8.762], [8.622, 2.233, 3.599], [0.443, 11.289, 4.755], [1.937, 7.596, 4.45], [2.419, 9.255, 7.803], [8.633, 2.608, 10.285], [6.901, 7.497, 5.507], [1.04, 4.322, 3.179]], "O": [[9.26, 5.27, 11.096], [1.289, 1.856, 0.776], [0.144, 10.789, 0.996], [10.992, 9.141, 8.217], [1.702, 7.069, 7.604], [0.453, 5.58, 0.653], [10.038, 4.023, 3.982], [5.295, 3.433, 7.152], [7.104, 5.975, 1.106], [7.815, 11.191, 2.454], [4.932, 11.228, 5.667], [1.299, 2.366, 8.466], [11.278, 6.218, 4.19], [6.409, 7.443, 7.857], [0.204, 8.192, 1.004], [5.179, 4.166, 1.345], [9.888, 9.528, 2.715], [3.084, 0.046, 1.488], [8.578, 6.154, 4.931], [9.374, 0.249, 5.234], [9.135, 9.031, 6.292], [3.711, 8.844, 0.913], [9.258, 11.114, 7.876], [1.098, 0.07, 7.003], [5.102, 6.252, 2.858], [9.859, 2.704, 8.308], [6.151, 2.901, 10.424], [4.268, 9.842, 3.35], [5.886, 0.806, 8.081], [7.499, 0.136, 11.106], [2.887, 0.522, 4.271], [5.546, 10.56, 1.19], [10.962, 1.368, 2.834], [4.325, 8.208, 9.625], [0.445, 4.642, 7.65], [2.062, 6.675, 2.26], [6.218, 1.767, 1.55], [5.036, 9.655, 7.763], [3.922, 2.188, 0.183], [9.378, 9.869, 10.159], [0.394, 8.94, 5.755], [7.973, 9.106, 0.939], [5.615, 4.93, 5.005], [4.745, 6.488, 0.232], [11.189, 3.841, 10.116], [1.576, 2.634, 4.743], [4.397, 7.244, 5.097], [0.138, 0.129, 9.418], [2.969, 5.193, 4.248], [6.777, 9.22, 9.832], [10.457, 6.863, 7.046], [11.155, 6.391, 9.504], [1.14, 9.555, 3.137], [2.252, 7.225, 10.913], [9.952, 1.583, 0.375], [9.392, 5.956, 2.391], [2.909, 9.579, 5.589], [3.039, 2.498, 2.598], [2.811, 0.275, 8.908], [7.157, 10.422, 6.414], [7.456, 8.793, 3.626], [4.37, 2.619, 4.871], [6.992, 2.673, 5.069], [8.289, 3.611, 1.523]], "Si": [[4.112, 10.132, 1.764], [5.432, 2.813, 0.551], [1.333, 0.739, 8.448], [2.809, 1.61, 1.247], [3.794, 7.689, 11.084], [0.372, 6.236, 7.944], [7.905, 9.837, 10.796], [8.747, 10.645, 6.392], [3.813, 10.565, 4.731], [5.741, 8.523, 8.777], [9.751, 5.65, 3.996], [5.547, 5.743, 1.418], [0.042, 9.494, 1.959], [4.444, 5.834, 4.316], [8.504, 5.183, 1.293], [11.181, 1.074, 1.247], [5.765, 10.944, 7.027], [8.274, 9.535, 2.515], [1.278, 6.984, 0.924], [10.825, 5.32, 10.653], [11.289, 3.356, 8.529], [6.766, 0.277, 1.268], [10.569, 8.437, 6.756], [5.65, 3.382, 5.584], [10.269, 10.417, 8.939], [3.006, 2.161, 4.231]]}}, "run_times": ["melt and quench on the learned potential PET-MAD-S 1.6 (with VASP's single points, to correct its pressure), 5 runs (98 to 103 atoms): 3,770 to 8,505 s each on 4 vCPUs (AMD EPYC, Intel Xeon).", "r²SCAN+rVV10 relaxation in VASP, 6 runs (98 to 103 atoms): 391 to 676 s each on 16 vCPUs (AMD EPYC, Intel Xeon).", "r²SCAN response to a field in VASP, 4 runs (98 to 103 atoms): 1,126 to 3,069 s each on 16 vCPUs (AMD EPYC, Intel Xeon).", "r²SCAN+rVV10 force constants in VASP, 4 runs (98 to 103 atoms): 699 to 995 s each on 16 vCPUs (AMD EPYC, Intel Xeon).", "r²SCAN+rVV10 elastic constants in VASP, 6 runs (98 to 103 atoms): 903 to 1,822 s each on 16 vCPUs (AMD EPYC).", "HSE06 levels in VASP, 4 runs (98 to 103 atoms): 127 to 337 s each on 16 vCPUs (AMD EPYC, Intel Xeon).", "r²SCAN response to a field in VASP (again, by damped steps, as the Born charges had missed their sum rule), 3 runs (98 to 103 atoms): 1,337 to 2,629 s each on 16 vCPUs (AMD EPYC, Intel Xeon).", "melt and quench on the learned potential PET-MAD-S 1.6 (98 atoms): 5,393 s on 4 vCPUs (AMD EPYC).", "r²SCAN+U levels in VASP, 4 runs (98 to 103 atoms): 166 to 206 s each on 4 vCPUs (AMD EPYC, Intel Xeon).", "r²SCAN+U optical spectrum in VASP, 4 runs (98 to 103 atoms): 464 to 1,717 s each on 16 vCPUs (AMD EPYC)."]}